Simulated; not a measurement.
{"formula": "Ca3Cu4Zn4", "space_group": "I-43m", "property": "Bader charges", "method": {"name": "r²SCAN, with Bader's analysis of the density", "program": "our DFT code", "known_error": "In our tests on over 100 crystals, our DFT code's and VASP's mean charges of an element differed by 0.01 e in the median, and by about 0.3 e at most, in perchlorates, where our DFT code's match a calculation with all the electrons."}, "notes": ["A Bader charge is not an oxidation state: in a salt it's usually smaller, and in an alloy it also counts how the atoms share the space.", "Our own script averages the atoms' charges, and gives any maximum of the density on a bond between two like atoms of a non-metal or metalloid to those atoms.", "Electrons between the atoms, as in an electride, count as an atom's unless the density has a maximum there."], "structure": {"cell": {"a": 7.468}, "sites": [["Ca", "6b", 0, 0.5, 0.5], ["Cu", "8c", 0.12, 0.12, 0.12], ["Zn", "8c", 0.3015, 0.3015, 0.3015]], "relaxed_in": "r²SCAN", "starting_structure": "a calculated one from the Alexandria database"}, "values": {"mean_charges_e": {"Ca": 1.37, "Cu": -0.54, "Zn": -0.49}, "mean_basin_volumes_Å3": {"Ca": 15.2, "Cu": 17.6, "Zn": 23.0}}, "ground_state": {"method": "r²SCAN", "program": "our DFT code", "energy_above_hull_meV_per_atom": 26, "magnetic_order": "none"}, "run_times": {"this_property": ["Our DFT code, r²SCAN single point with Bader charges (11 atoms, 8×8×8 k-mesh): 30 s on 4 vCPUs (AMD EPYC)."]}}